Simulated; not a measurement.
{"formula": "SrAuAl", "space_group": "P4/nmm", "property": "orbital make-up of the electronic states", "method": {"name": "r²SCAN, with Löwdin's projections of the states", "program": "our DFT code", "known_error": "In our tests on 61 crystals, our DFT code and VASP agreed within 0.05 eV on a centre and 1 point on a share nine times in ten, but another choice of orbitals often changes a share by 10 to 60% of itself, and typically moves a centre by 0.1 eV, or by 0.3 for an early metal's d and 0.7 for a metal's p."}, "notes": ["Our DFT code projects the states on free atoms' orbitals, made orthogonal by Löwdin's method, and our own script averages over energy, so counts and shares are approximate.", "A shell's centre is the mean energy of the middle 80% of its filled states, over all its element's atoms, and its marks are the means around their 10% and 90% points. Its count includes its share of the bonds, so a formally empty shell has one too.", "Energies are from the Fermi level, and states are counted down to −12 eV, or −17 for Al 3p. A shell may have gaps between its marks, so its centre is a mean and needn't be a level. Weight in a distant band can pull a mark far out, and the centre too.", "Densities of states are of both spins, and are converged to about 5%, except beside narrow peaks and in dips. Those at the Fermi level are averaged over about 0.1 eV, so beside a steep edge they take in its tail.", "The rest of the states lies in shells that aren't named, such as most elements' outer s, or in no orbital, as between the atoms. Most metals' empty p shells aren't projected on, so their neighbours' counts and shares take in part of that weight.", "The empty d shell of Sr is projected on for the shares, and not for the counts.", "The d shell of Sr is wide enough to take in part of the neighbours' states, so its weight at the Fermi level can be too high.", "These states are calculated without spin–orbit coupling, which would split Au 5d."], "caution": "The crystal's structure or ground state is in some doubt; see the notes after the results.", "structure": {"origin_choice": 2, "cell": {"a": 4.457, "c": 7.453}, "sites": [["Sr", "2c", 0.25, 0.25, 0.3417], ["Au", "2c", 0.25, 0.25, 0.8125], ["Al", "2a", 0.75, 0.25, 0]], "relaxed_in": "r²SCAN", "starting_structure": "a calculated one from the Alexandria database"}, "values": {"filled_shells": {"Au 5d": {"electrons_per_atom": 9.7, "centre_eV": -5.19, "lower_mark_eV": -6.0, "upper_mark_eV": -4.4}, "Al 3p": {"electrons_per_atom": 2.6, "centre_eV": -3.05, "lower_mark_eV": -6.9, "upper_mark_eV": -0.3}}, "states_at_the_fermi_level_per_eV_per_atom": 0.52, "mean_states_per_eV_per_atom_in_ranges_from_the_fermi_level": {"−1.5 to 0 eV": 0.48, "−0.3 to 0 eV": 0.55, "0 to 0.3 eV": 0.45, "0 to 1.5 eV": 0.4}, "shares_at_the_fermi_level_percent": {"Sr 4d": 41, "Al 3p": 35, "Au 5d": 5, "the rest": 20}, "states_at_the_fermi_level_per_eV_per_atom_of_its_element": {"Sr 4d": 0.64, "Au 5d": 0.073, "Al 3p": 0.54}}, "ground_state": {"method": "r²SCAN", "program": "our DFT code", "energy_above_hull_meV_per_atom": 18, "magnetic_order": "none"}, "notes_on_the_results": {"notes": ["Within 1.5 eV of the Fermi level the density of states, per eV and atom and averaged over about 0.1 eV, is highest (0.74) at the upper end of that range. Within 1.5 eV of the Fermi level it is lowest (0.30) at +1.35 eV.", "The remaining notes are on the crystal's structure and ground state.", "The crystal lies 18 meV per atom above another structure of this formula, one from Alexandria in space group P2_13."]}, "run_times": {"this_property": ["Our DFT code, r²SCAN single point with density of states, 2 runs (6 atoms, 320 k-points, 2,025-point k-mesh for the density of states): 26 to 27 s each on 4 vCPUs (AMD EPYC).", "Of these, the runs added for the analysis of the shells (methods run: r²SCAN) used 1.7 vCPU-minutes.", "Of these, the runs added for the analysis of the Fermi level (methods run: r²SCAN) used 1.8 vCPU-minutes.", "A calculation may also rest on runs that weren't added for it."]}}